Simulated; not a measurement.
{"formula": "K3LiPb2O6", "space_group": "C2/m", "property": "spin–orbit splittings at the band edges", "method": {"name": "r²SCAN with spin–orbit coupling", "program": "dft", "known_error": "In our tests on 11 semiconductors with no atom heavier than tellurium, r²SCAN's split-off energies were typically 5% under the measured ones (in Carrier and Wei, arXiv:cond-mat/0403409), while its gaps are usually too narrow, and its spin splittings have had only one test against measurement (Sakano et al., arXiv:1205.3005)."}, "notes": ["The bands, and so the gap, were made self-consistent with spin–orbit coupling, with no atom moved.", "The crystal has an inversion, which with time reversal keeps every level twofold, so no band's spins are split.", "Coordinates of k are in the reciprocal axes of the conventional cell.", "The remaining notes are on the crystal's structure and ground state.", "The gap in r²SCAN is typically 20 to 30% too narrow, by our tests."], "structure": {"cell": {"a": 5.774, "b": 10.045, "c": 6.4, "beta": 107.22}, "sites": [["K", "2a", 0, 0, 0], ["K", "4g", 0, 0.3431, 0], ["Li", "2d", 0, 0.5, 0.5], ["Pb", "4h", 0, 0.167, 0.5], ["O", "4i", 0.2161, 0, 0.6872], ["O", "8j", 0.2399, 0.3242, 0.6938]], "relaxed_in": "r²SCAN", "starting_structure": "a calculated one from the Alexandria database"}, "values": {"r²SCAN_gap_without_the_coupling_eV": 2.02, "r²SCAN_gap_with_the_coupling_eV": 2.03, "valence_top_at": "zone-boundary point k = (0.5, 0.5, 0)", "conduction_bottom_at": "Γ", "valence_spin_splitting_meV": 0, "valence_spin_splitting_coefficient_α_eV_Å": 0, "conduction_spin_splitting_meV": 0, "conduction_spin_splitting_coefficient_α_eV_Å": 0}, "ground_state": {"method": "r²SCAN", "program": "dft", "energy_above_hull_meV_per_atom": 0, "magnetic_order": "none"}, "notes_on_the_results": {"notes": ["Without the coupling, neither edge is a threefold level that lies clear of the other bands, so no split-off energy is given."]}, "run_times": {"this_property": ["r²SCAN+SOC single point with band energies (12 atoms, 60 k-points, with a search for the band edges over many further k-points): 13 s on 16 vCPUs (AMD EPYC)."]}}